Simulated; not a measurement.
{"formula": "Sr3MoO6", "space_group": "P2_1/c", "property": "point defect", "of": {"defect": "Sr on Mo's site"}, "method": {"name": "r²SCAN supercell at one k-point, searched from several starting structures in PBEsol, corrected for its size, and set against HSE06's band edges", "program": "VASP 6.6.1, with our DFT code for the band edges and the permittivity, and pydefect 0.10.1 for the correction", "known_error": "This sort of defect wasn't checked systematically, but donors' levels deeper than 0.1 eV were 0.4 eV from measured ones on average, and anion vacancies' 0.6 eV; formation energies were 0.5 eV off for Schottky and Frenkel pairs, nearly all in halides, and a like calculation of neutral oxygen vacancies was 0.8 eV off."}, "notes": ["Charges from −2 to −4 were calculated, in a supercell of 80 atoms whose images lie 11.6 Å apart. There, at one mean-value k-point, away from Γ, VASP relaxed six defect structures with PBEsol, and then, with r²SCAN, the best at each charge that the defect held. A relaxation stops, often at its first step in the second functional, once it is predicted to gain under 4 meV more in the first or 8 meV in the second, and that gain is counted. One that runs out of steps may have up to 50 meV left. The size correction (after Kumagai and Oba) uses a static permittivity of 21 to 29 by axis.", "The remaining notes are on the crystal's structure and ground state.", "The gap in r²SCAN is typically 20 to 30% too narrow, by our tests."], "caution": "Some of these results are doubtful; see the notes after them.", "structure": {"cell": {"a": 5.809, "b": 6.07, "c": 10.154, "beta": 124.84}, "sites": [["Sr", "2a", 0, 0, 0], ["Sr", "4e", 0.2598, 0.0532, 0.7453], ["Mo", "2d", 0.5, 0, 0.5], ["O", "4e", 0.1805, 0.0465, 0.2828], ["O", "4e", 0.2752, 0.6727, 0.0449], ["O", "4e", 0.3989, 0.2369, 0.0646]], "relaxed_in": "r²SCAN", "starting_structure": "a calculated one from the Alexandria database"}, "values": {"stable_charges": null, "transition_levels": null, "formation_energy_with_fermi_level_at_valence_band_top_eV": null, "formation_energy_with_fermi_level_in_mid_gap_eV": null}, "ground_state": {"method": "r²SCAN", "program": "our DFT code", "energy_above_hull_meV_per_atom": 13, "magnetic_order": "none"}, "notes_on_the_results": {"notes": ["The band edges are HSE06's, by our DFT code, 3.7 eV apart. Aligned by the mean electrostatic potential, HSE06's valence-band top lies 0.73 eV below r²SCAN's, and its conduction-band bottom 0.26 eV above r²SCAN's, whose gap is 2.70 eV with the supercell's settings. Unless it is said below, a deep level stays put while those edges move, so its depth changes by that edge's shift.", "The defect's levels aren't settled, since at a charge of −2 and −4 the whole cell rearranged. Started from the same rearrangement, the perfect supercell gains nothing that matters in PBEsol, so the rearrangement is the defect's own, and reaches too far for this cell.", "These further numbers aren't settled. States at a charge of −2 and −4 aren't counted, since the whole cell rearranged. If they are counted, then by r²SCAN's own states, at −2 and −4, (−2/−4) lies 1.10 eV below the conduction-band bottom. The formation energy in mid-gap is then 4.76 eV, under the conditions of growth that favour the defect most.", "The remaining notes are on the crystal's structure and ground state.", "The crystal lies 13 meV per atom above another structure of this formula, one built by analogy with a form of Sr₃WO₆, in space group P1."]}, "run_times": {"this_property": ["Our DFT code, r²SCAN single point (20 atoms, 36 k-points): 10 s on 4 vCPUs (AMD EPYC).", "Our DFT code, HSE06 single point with band energies (20 atoms, 36 k-points, bands at 5 k-points): 2.2 min on 16 vCPUs (AMD EPYC).", "Our DFT code, r²SCAN single point with band energies (20 atoms, 64 k-points, bands at 4 k-points): 16 s on 4 vCPUs (AMD EPYC).", "Our DFT code, r²SCAN DFPT Γ-point phonons, permittivity and Born charges with their ground state (20 atoms, 60 k-points, further k-points of its own for the field's response): 72 s on 16 vCPUs (AMD EPYC).", "pydefect, finite-size charge corrections, 5 runs: 2 to 3 s each on 4 vCPUs (AMD EPYC), summing to 14 s.", "Its runs, timed or not, include those on the perfect crystal, and any on an element, but not those behind its hull of competing phases."]}}